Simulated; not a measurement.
{"formula": "TiPtGa", "space_group": "P6_3/mmc", "property": "phonon spectrum", "method": {"name": "harmonic phonons by finite displacements in r²SCAN", "program": "The DFT code for the forces and phonopy 4.13 for the interpolation, with our own scripts for the force constants and sums", "known_error": "In our tests on crystals that r²SCAN makes magnetic metals, the highest optical frequency at Γ, without any longitudinal shift, was typically 4% from the measured one and at worst 19% (12 crystals), but it gave a stable ferromagnet (hcp Co) a large imaginary mode in two programs."}, "notes": ["The force constants are from frozen waves at 8 distinct wavevectors, on a superlattice that is at least 11 Å across.", "Its magnetic state has less symmetry than its space group, as has any distortion that comes with it, which can split modes, and where it makes two kinds of one named point, the softer is listed.", "The electrons are smeared by 0.15 eV, which weakens any anomaly that comes from the Fermi surface.", "The sums over the modes are given whether or not the crystal survives to each temperature, and leave out anharmonicity, thermal expansion, the electrons' part and the spins' part.", "The k-points can move a metal's low modes far: in our tests a denser mesh raised one by half in one metal, and made a large imaginary one real in another.", "The spectrum is that of this magnetic state, and weak moments that the real metal lacks could hide an instability.", "An instability that the Fermi surface causes between the calculated wavevectors could be missed, as could a weak one to a uniform strain.", "The Debye temperature is that of a Debye spectrum with the same mean frequency, and can lie far from the usual one, which rests on the sound waves.", "The dispersion's lines are in the reciprocal axes of the conventional cell, and run from Γ up to the wave that doubles the primitive cell. A point with * is interpolated, which is least sure for the lowest branches, and can make a real mode imaginary.", "The values leave out spin–orbit coupling.", "The remaining notes are on the crystal's structure and ground state.", "A real form can lie above another if it is made at high pressure or temperature. DFT can also misrank two forms, as r²SCAN puts rutile above anatase, and hcp Co above bcc."], "caution": "The crystal's structure or ground state is in some doubt; see the notes after the results.", "values": {"has_imaginary_modes": false, "highest_frequency_cm-1": 271, "optical_frequencies_at_gamma_cm-1": [87, 87, 91, 97, 146, 164, 193, 193, 204, 204, 233, 233, 244, 244, 271], "frequencies_at_zone_boundary_cm-1": {"A": [55, 55, 55, 55, 59, 65, 123, 124, 187, 187, 187, 191, 191, 192, 238, 238, 240, 240], "M": [70, 77, 82, 94, 95, 113, 123, 128, 131, 155, 173, 205, 222, 230, 232, 235, 267, 268], "L": [74, 75, 80, 87, 100, 104, 120, 125, 152, 155, 181, 183, 205, 206, 242, 244, 256, 260]}, "dispersion_cm-1": {"(ζ, 0, 0)": {"ζ = 0": [0, 0, 0, 87, 87, 91, 97, 146, 164, 193, 193, 204, 204, 233, 233, 244, 244, 271], "ζ = 1/8*": [20, 29, 56, 89, 92, 94, 95, 139, 162, 187, 187, 205, 206, 227, 232, 244, 249, 270], "ζ = 1/4": [41, 55, 88, 91, 97, 100, 110, 123, 155, 173, 174, 206, 213, 219, 233, 241, 258, 268], "ζ = 3/8*": [59, 75, 82, 93, 98, 115, 116, 124, 143, 161, 170, 206, 218, 225, 234, 235, 266, 267], "ζ = 1/2": [70, 77, 82, 94, 95, 113, 123, 128, 131, 155, 173, 205, 222, 230, 232, 235, 267, 268]}, "(ζ, ζ, 0)": {"ζ = 0": [0, 0, 0, 87, 87, 91, 97, 146, 164, 193, 193, 204, 204, 233, 233, 244, 244, 271], "ζ = 1/6*": [47, 62, 87, 92, 99, 109, 115, 117, 152, 164, 176, 211, 214, 222, 222, 252, 255, 268], "ζ = 1/4": [67, 78, 82, 94, 104, 108, 119, 124, 140, 151, 173, 216, 221, 227, 228, 254, 258, 268], "ζ = 1/3*": [76, 78, 81, 94, 105, 109, 119, 121, 134, 160, 163, 212, 229, 231, 242, 252, 256, 268], "ζ = 1/2": [70, 77, 82, 94, 95, 113, 123, 128, 131, 155, 173, 205, 222, 230, 232, 235, 267, 268]}, "(0, 0, ζ)": {"ζ = 0": [0, 0, 0, 87, 87, 91, 97, 146, 164, 193, 193, 204, 204, 233, 233, 244, 244, 271], "ζ = 1/8*": [13, 13, 28, 85, 85, 91, 93, 144, 163, 192, 192, 202, 202, 234, 234, 244, 244, 264], "ζ = 1/4*": [26, 26, 49, 79, 79, 83, 96, 140, 163, 190, 190, 197, 197, 236, 236, 243, 243, 246], "ζ = 3/8*": [41, 41, 57, 69, 69, 72, 110, 133, 169, 188, 188, 193, 193, 218, 237, 237, 241, 241], "ζ = 1/2": [55, 55, 55, 55, 59, 65, 123, 124, 187, 187, 187, 191, 191, 192, 238, 238, 240, 240]}}, "density_of_states": {"bin_width_cm-1": 20, "percent_of_modes": [0, 1, 2, 12, 12, 11, 8, 5, 8, 6, 9, 8, 13, 4]}, "mean_frequency_cm-1": 158, "mean_frequency_by_element_cm-1": {"Ti": 192, "Pt": 105, "Ga": 177}, "debye_temperature_of_the_mean_frequency_K": 303, "widest_gap_cm-1": 0, "zero_point_energy_meV_per_atom": 29.4, "vibrational_free_energy_meV_per_atom": {"50 K": 29, "100 K": 25, "200 K": 4, "298 K": -27, "600 K": -166, "1000 K": -410}, "vibrational_entropy_J_per_K_mol_atoms": {"50 K": 3.9, "100 K": 12.3, "200 K": 25.9, "298 K": 35.1, "600 K": 52.0, "1000 K": 64.6}, "isochoric_heat_capacity_J_per_K_mol_atoms": {"50 K": 7.9, "100 K": 16.4, "200 K": 22.1, "298 K": 23.6, "600 K": 24.6, "1000 K": 24.8}, "isochoric_specific_heat_at_298_K_J_per_g_K": 0.226, "mean_on_site_force_constant_N_per_m": {"Ti": 110, "Pt": 153, "Ga": 148}, "rms_displacement_along_one_axis_at_298_K_Å": {"Ti": 0.08, "Pt": 0.076, "Ga": 0.083}, "rms_displacement_along_one_axis_at_0_K_Å": {"Ti": 0.045, "Pt": 0.031, "Ga": 0.041}, "rms_displacement_by_axis_at_298_K_Å": {"Ti": {"c": 0.087, "perpendicular to c": 0.077}, "Pt": {"c": 0.089, "perpendicular to c": 0.068}, "Ga": {"c": 0.103, "perpendicular to c": 0.07}}}, "structure": {"cell": {"a": 4.365, "c": 5.558}, "sites": [["Ti", "2a", 0, 0, 0], ["Pt", "2c", "1/3", "2/3", 0.25], ["Ga", "2d", "1/3", "2/3", 0.75]], "relaxed_in": "r²SCAN", "starting_structure": "a calculated one from the Materials Project"}, "ground_state": {"method": "r²SCAN", "program": "dft", "energy_above_hull_meV_per_atom": 17, "magnetic_order": "antiferromagnetic"}, "notes_on_the_results": {"notes": ["The zone's boundary is listed only where a wave doubles the cell. The softest mode there has 68% of its kinetic energy on Pt, 21% on Ga and 11% on Ti, and moves the atoms mostly perpendicular to c.", "The spectrum has no gap wider than 6 cm⁻¹.", "The forces are those of its calculated antiferromagnetic order at 0 K.", "The remaining notes are on the crystal's structure and ground state.", "The crystal lies 17 meV per atom above another structure of this formula, one built by analogy with a form of HfPtGa, in space group P-62c.", "DFT often gives a metal weak moments that the real one lacks, so this one's may not be real.", "In its magnetic order, a distortion shifts atoms by up to 0.02 Å, which is averaged out in the structure that is given."]}, "run_times": {"this_property": ["r²SCAN single point, 27 runs (spin-polarised): from 27 s (12 atoms, 720 k-points) to 5.6 min (24 atoms, 360 k-points) on 16 vCPUs (AMD EPYC), summing to 87 min.", "r²SCAN single point, 23 runs (48 atoms, 180 k-points, spin-polarised): 5.3 to 9.0 min each on 32 vCPUs (AMD EPYC), summing to 2.7 h.", "phonopy, phonon spectrum and thermal properties from given force constants (6 atoms): 3 s on 4 vCPUs (AMD EPYC).", "phonopy, phonon density of states from given force constants (6 atoms): 2 s on 4 vCPUs (AMD EPYC).", "phonopy, phonon dispersion from given force constants (6 atoms): 2 s on 4 vCPUs (AMD EPYC).", "Together these used 110 vCPU-hours."]}}